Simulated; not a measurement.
{"formula": "Y2PdCu3Ge4", "space_group": "P-4m2", "property": "optical response and colour of a metal", "method": {"name": "r²SCAN", "program": "dft", "known_error": "In our tests on 21 metals, its reflectance near 633 nm missed the measured one by 4 percentage points in the median, but by 19 to 28 in copper, TiN and AuAl₂, and in an earlier test by 38 in VN."}, "notes": ["The spectrum is that of independent particles, without local fields or spin–orbit coupling. The free electrons' damping isn't calculated, but taken as 0.1 eV. The transitions between bands are smeared by 0.1 eV, and their lifetimes, which would smooth peaks and dips, are left out.", "A reflectance is a flat surface's at normal incidence, and the colour is that of its mirror reflection in daylight. They and ε are means over polarisations. The film is free-standing and has that mean ε, and the sunlight is AM1.5G. The sphere is far smaller than the wavelength, and a value for a range is a mean over photon energy.", "r²SCAN puts the filled d bands of Cu too high, so any transitions from them begin too low, in a true metal by some tenths of an eV.", "The lowest plasmon is taken as the first energy at which ε₁ rises through zero with an ε₂ under 2, or under 5 if that zero is sharp. The strongest peak of energy loss can lie far higher. Over 8 eV ε₁ often grazes zero, so the plasmon can be many eV wide, and another zero could have counted. Its energy hasn't been tested against measurement."], "values": {"unscreened_plasma_energy_of_free_electrons_eV": 4.83, "least_unscreened_plasma_energy_over_polarisations_eV": 4.28, "polarisation_of_plasmon_and_onset": "across c", "lowest_plasmon_eV": 15.4, "interband_onset_eV": null, "reflectance_percent": {"450 nm": 52, "550 nm": 52, "633 nm": 54, "650 nm": 55}, "permittivity_at_633_nm": {"ε1": -3.1, "ε2": 16}, "interband_ε2": {"0.5 eV": 62, "0.75 eV": 48, "1 eV": 30, "1.25 eV": 23, "1.5 eV": 18, "2 eV": 16, "3 eV": 13, "5 eV": 8.6}, "plasmonic_quality_−ε1/ε2_at_633_nm": 0.19, "colour_CIELAB": {"L*": 77, "a*": 2, "b*": 1, "C*": 2}, "sunlight_absorbed_by_an_opaque_piece_percent": 38, "daylight_through_a_10_nm_film_percent": 28, "width_of_hyperbolic_range_eV": 0.0, "absorption_of_a_small_sphere_in_water_um2_per_um3": {"400 to 700 nm": 17, "700 to 1350 nm": 6.1}, "mean_interband_ε2_from_800_to_2500_nm": 34}, "structure": {"cell": {"a": 4.136, "c": 10.03}, "sites": [["Y", "2g", 0, 0.5, 0.2514], ["Pd", "1a", 0, 0, 0], ["Cu", "1b", 0.5, 0.5, 0], ["Cu", "2g", 0, 0.5, 0.6298], ["Ge", "1c", 0.5, 0.5, 0.5], ["Ge", "1d", 0, 0, 0.5], ["Ge", "2g", 0, 0.5, 0.8633]], "relaxed_in": "r²SCAN", "starting_structure": "a calculated one from the Alexandria database"}, "ground_state": {"method": "r²SCAN", "program": "dft", "energy_above_hull_meV_per_atom": 50, "magnetic_order": "none"}, "notes_on_the_results": {"notes": ["The free electrons' plasma energy is 4.83 eV (5.1 across c and 4.3 along c). The plasmon is given for light polarised across c, where the crystal conducts best. That polarisation's ε₁ first rises through zero at 4.57 eV, but with an ε₂ of 7.2 that is too damped to count as a plasmon. The lowest zero that is sharp, or has little loss, is the plasmon at 15.40 eV.", "For light polarised across c, the ε₂ of the transitions between bands is already over 1 at 0.3 eV, the lowest energy that is looked at, so no onset is given. A clear window, in which it stays under 1 just above the plasmon, is looked for only where the plasmon lies under 5 eV.", "At 633 nm, by axis, ε is −5.1 + 17i across c and 0.85 + 15i along c. Depending on the polarisation, it reflects 57% across c and 48% along c, a contrast of 10 points by the unrounded values.", "The absorption of a small sphere of it in water has no strong, clear peak between 0.5 and 5 eV, but rises to 58 μm² per μm³ by 5 eV. The sphere's plasmon needs ε₁ near −3.5 and a small ε₂.", "From 2.32 eV to 4.45 eV, ε₁ is negative for one polarisation and positive for another, and that is the widest of several such stretches. But to count as hyperbolic it has to be larger in size than ε₂ in both, and no such range is 0.05 eV wide. Within that stretch it comes nearest at 4.28 eV, where ε is −1.2 + 7.4i across c and 1.2 + 9.9i along c."]}, "run_times": {"this_property": ["r²SCAN single point with independent-particle optics (10 atoms, 384 k-points, 192-point k-mesh for the optics, 145 bands, k·p interpolation between the k-points): 2.4 min on 4 vCPUs (Intel Xeon)."]}}